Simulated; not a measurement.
{"formula": "Rh2ZnSi", "space_group": "P4/mmm", "property": "optical response and colour of a metal", "method": {"name": "r²SCAN", "program": "dft", "known_error": "In our tests on 21 metals, its reflectance near 633 nm missed the measured one by 4 percentage points in the median, but by 19 to 28 in copper, TiN and AuAl₂, and in an earlier test by 38 in VN."}, "notes": ["The spectrum is that of independent particles, without local fields or spin–orbit coupling. The free electrons' damping isn't calculated, but taken as 0.1 eV. The transitions between bands are smeared by 0.1 eV, and their lifetimes, which would smooth peaks and dips, are left out.", "A reflectance is a flat surface's at normal incidence, and the colour is that of its mirror reflection in daylight. They and ε are means over polarisations. The film is free-standing and has that mean ε, and the sunlight is AM1.5G. The sphere is far smaller than the wavelength, and a value for a range is a mean over photon energy.", "The lowest plasmon is taken as the first energy at which ε₁ rises through zero with an ε₂ under 2, or under 5 if that zero is sharp. The strongest peak of energy loss can lie far higher. Over 8 eV ε₁ often grazes zero, so the plasmon can be many eV wide, and another zero could have counted. Its energy hasn't been tested against measurement."], "caution": "The crystal's structure or ground state is in some doubt; see the notes after the results.", "values": {"unscreened_plasma_energy_of_free_electrons_eV": 5.44, "least_unscreened_plasma_energy_over_polarisations_eV": 5.09, "polarisation_of_plasmon_and_onset": "along c", "lowest_plasmon_eV": 20.73, "interband_onset_eV": null, "reflectance_percent": {"450 nm": 46, "550 nm": 47, "633 nm": 51, "650 nm": 52}, "permittivity_at_633_nm": {"ε1": 0.73, "ε2": 15}, "interband_ε2": {"0.5 eV": 15, "0.75 eV": 19, "1 eV": 19, "1.25 eV": 21, "1.5 eV": 19, "2 eV": 14, "3 eV": 12, "5 eV": 6.8}, "colour_CIELAB": {"L*": 75, "a*": 2, "b*": 2, "C*": 2}, "sunlight_absorbed_by_an_opaque_piece_percent": 45, "daylight_through_a_10_nm_film_percent": 30, "width_of_hyperbolic_range_eV": 0.0, "absorption_of_a_small_sphere_in_water_um2_per_um3": {"400 to 700 nm": 17, "700 to 1350 nm": 6.4}, "mean_interband_ε2_from_800_to_2500_nm": 19}, "structure": {"cell": {"a": 2.865, "c": 6.322}, "sites": [["Rh", "2g", 0, 0, 0.276], ["Zn", "1c", 0.5, 0.5, 0], ["Si", "1d", 0.5, 0.5, 0.5]], "relaxed_in": "r²SCAN", "starting_structure": "a calculated one from the Open Quantum Materials Database"}, "ground_state": {"method": "r²SCAN", "program": "dft", "energy_above_hull_meV_per_atom": 15, "magnetic_order": "none"}, "notes_on_the_results": {"notes": ["The free electrons' plasma energy is 5.44 eV (5.1 across c and 6.1 along c). The plasmon is given for light polarised along c, where the crystal conducts best. That polarisation's ε₁ first rises through zero at 2.84 eV, but with an ε₂ of 10 that is too damped to count as a plasmon. The lowest zero that is sharp, or has little loss, is the plasmon at 20.73 eV.", "Up to 8 eV, the mean ε₂ of the transitions between bands has a local peak of 21 at 1.2 eV. For light polarised along c, the ε₂ of the transitions between bands is already over 1 at 0.3 eV, the lowest energy that is looked at, so no onset is given. A clear window, in which it stays under 1 just above the plasmon, is looked for only where the plasmon lies under 5 eV.", "At 633 nm, by axis, ε is 4.9 + 16i across c and −7.6 + 13i along c. Depending on the polarisation, it reflects 46% across c and 61% along c, a contrast of 16 points by the unrounded values.", "Between 0.5 and 5 eV, a small sphere of it in water absorbs with its most prominent peak at 4.26 eV, where its cross-section for each volume is 53 μm² per μm³ and ε is −0.02 + 5.3i. The sphere's plasmon needs ε₁ near −3.5 and a small ε₂.", "From 1.06 eV to 2.83 eV, ε₁ is negative for one polarisation and positive for another, and that is the widest of several such stretches. But to count as hyperbolic it has to be larger in size than ε₂ in both, and no such range is 0.05 eV wide. Within that stretch it comes nearest at 2.16 eV, where ε is 5.4 + 16i across c and −3.9 + 11i along c.", "The remaining notes are on the crystal's structure and ground state.", "Learned potentials relaxed some other structures of this formula and put them higher, and DFT didn't calculate them, so one may still be lower."]}, "run_times": {"this_property": ["r²SCAN single point with independent-particle optics (4 atoms, 1,152 k-points, 28 empty bands, k·p interpolation between the k-points): 2.2 min on 4 vCPUs (AMD EPYC)."]}}